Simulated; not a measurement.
{"formula": "CuAuGa2O4", "space_group": "P-6m2", "property": "point defect", "of": {"defect": "Cu on Ga's site"}, "method": {"name": "r²SCAN supercell at one k-point, searched from several starting structures in PBEsol, corrected for its size, and set against HSE06's band edges", "program": "VASP 6.6.1, with our DFT code for the band edges and the permittivity, and pydefect 0.10.1 for the correction"}, "notes": ["Charges from 0 to −4 were calculated, in a supercell of 96 atoms whose images lie 10.3 Å apart. There, at one mean-value k-point, away from Γ, VASP relaxed 15 defect structures with PBEsol, and then, with r²SCAN, the best at each charge that the defect held. A relaxation stops, often at its first step in the second functional, once it is predicted to gain under 4 meV more in the first or 8 meV in the second, and that gain is counted. One that runs out of steps may have up to 50 meV left. The size correction (after Kumagai and Oba) uses a static permittivity of 8.1 to 12.3 by axis.", "The band edges are HSE06's, by our DFT code, 1.5 eV apart. Aligned by the mean electrostatic potential, HSE06's valence-band top lies 0.51 eV below r²SCAN's, and its conduction-band bottom 0.31 eV above r²SCAN's, whose gap is 0.67 eV with the supercell's settings. These values leave out spin–orbit coupling, which narrows the ground state's gap by 0.09 eV. Unless it is said below, a deep level stays put while those edges move, so its depth changes by that edge's shift.", "Each charge's spin was chosen at a k-point that splits degenerate levels, and in PBEsol unless another came close there, so a higher one may be the true one. Only the nearest neighbours are listed, so longer bonds may be left out.", "The remaining notes are on the crystal's structure and ground state.", "r²SCAN binds monovalent Cu in oxides too weakly against divalent Cu and the metal, by about 0.1 eV for each Cu atom in our test against measurement. So it makes Cu₂O unstable against CuO and Cu, though the real one is stable.", "r²SCAN puts Cu's and Ag's filled d levels too high, so such a compound's gap is typically 0.8 to 1.5 eV too narrow, and can close."], "caution": "Some of these results are doubtful; see the notes after them.", "values": {"stable_charges": null, "transition_levels": null, "formation_energy_with_fermi_level_at_valence_band_top_eV": null, "formation_energy_with_fermi_level_in_mid_gap_eV": null}, "structure": {"cell": {"a": 2.986, "c": 11.879}, "sites": [["Cu", "1a", 0, 0, 0], ["Au", "1d", "1/3", "2/3", 0.5], ["Ga", "2i", "2/3", "1/3", 0.2402], ["O", "2g", 0, 0, 0.1556], ["O", "2h", "1/3", "2/3", 0.3236]], "relaxed_in": "r²SCAN", "starting_structure": "a calculated one from the Open Quantum Materials Database"}, "ground_state": {"method": "r²SCAN", "program": "our DFT code", "energy_above_hull_meV_per_atom": 77, "magnetic_order": "none"}, "notes_on_the_results": {"notes": ["The defect's levels aren't settled, since at a charge of −3 a run didn't finish or didn't settle.", "The study goes on without counting those runs of the defect, so none of the numbers below is settled. That leaves no calculated state at a charge of −3, though one there may be stable. It may lie far lower, so any formation energy below may be far too high, and any charge beyond those that were calculated is a guess. As the Fermi level rises through the gap, the defect's charge goes from 0 to −1. (0/−1) lies 0.72 eV above the valence-band top and 0.77 eV below the conduction-band bottom.", "At a charge of −1, with one unpaired electron and 64% of the atoms' spin on one Cu, it has 6 O at 2.01 to 2.19 Å, where Ga had 6 O at 1.99 Å. At a charge of 0, with two unpaired electrons and 39% of the atoms' spin on one Cu, it has 6 O at 2.04 Å, where Ga had 6 O at 1.99 Å.", "Formation energy, not settled: 0.07 eV with the Fermi level in mid-gap (0.10 eV at the valence-band top and −0.67 eV at the conduction-band bottom), under the conditions of growth that favour the defect most, with chemical potentials, counted from the elements at 0 K, of −0.44 eV for Cu and −3.57 eV for Ga, in equilibrium with O₂ gas at 1000 K and 1 bar, solid CuO from the Materials Project and solid Ga₂O₃ from the Materials Project. Under the conditions that favour it least, it costs 0.15 eV more. Where the energy is below zero, the defect would form until it had moved the Fermi level. These energies put the crystal 77 meV per atom above its competing phases of other formulas, so it is taken as level with them, which narrows the chemical potentials' range or fixes them.", "At a charge of 0 the defect can capture an electron from the conduction-band bottom, which frees 0.77 eV. Its luminescence isn't settled, since its levels aren't, so these numbers are only for information. The atoms then move, by 1.9 amu^½ Å in mass-weighted distance, and give 0.27 eV to phonons, so the emission peaks at 0.50 eV. Of that relaxation, 0.08 eV is the correction for the cell's size, mostly for the ions' polarisation beyond it. The motion and its forces are only those within the cell. By the forces that set off that motion, the phonons' mean energy is 52 meV, and so the Huang–Rhys factor is 5.3. That makes the band 0.28 eV wide at half its height in the cold, and 0.32 eV at 300 K. The two states' parabolas cross 0.23 eV up, which is the classical barrier to capture without light. Any error in HSE06's gap passes into these energies.", "At a charge of −3 at least one starting structure didn't settle, or rearranged the whole cell, and is left out. Where Cu has a partly filled d or f shell, its levels are less sure, since r²SCAN misplaces such a shell. No run was made at a positive charge, since the search stops where PBEsol shows no level of the defect's own for more holes, so such a state isn't ruled out."], "on_the_method": {"known_error": "This sort of defect wasn't checked systematically, but donors' levels deeper than 0.1 eV were 0.4 eV from measured ones on average, and anion vacancies' 0.6 eV; formation energies were 0.5 eV off for Schottky and Frenkel pairs, nearly all in halides, and a like calculation of neutral oxygen vacancies was 0.8 eV off."}}, "run_times": {"this_property": ["Our DFT code, r²SCAN single point (8 atoms, 128 k-points): 10 s on 4 vCPUs (Intel Xeon).", "Our DFT code, HSE06 single point with band energies (8 atoms, 243 k-points, bands at 2 k-points): 48 s on 16 vCPUs (Intel Xeon).", "Our DFT code, r²SCAN single point with band energies (8 atoms, 300 k-points, bands at 4 k-points): 9 s on 4 vCPUs (Intel Xeon).", "Our DFT code, r²SCAN DFPT Γ-point phonons, permittivity and Born charges with their ground state (8 atoms, 243 k-points, further k-points of its own for the field's response): 52 s on 16 vCPUs (Intel Xeon).", "pydefect, finite-size charge corrections, 14 runs: 2 to 4 s each on 4 vCPUs, summing to 36 s.", "Its runs, timed or not, include those on the perfect crystal, and any on an element, but not those behind its hull of competing phases."]}}